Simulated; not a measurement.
{"formula": "TaCoNi4", "space_group": "F-43m", "property": "optical response and colour of a metal", "method": {"name": "r²SCAN", "program": "dft", "known_error": "In our tests on 21 metals, its reflectance near 633 nm missed the measured one by 4 percentage points in the median, but by 19 to 28 in copper, TiN and AuAl₂, and in an earlier test by 38 in VN."}, "notes": ["The spectrum is that of independent particles, without local fields or spin–orbit coupling. The free electrons' damping isn't calculated, but taken as 0.1 eV. The transitions between bands are smeared by 0.1 eV, and their lifetimes, which would smooth peaks and dips, are left out.", "A reflectance is a flat surface's at normal incidence, and the colour is that of its mirror reflection in daylight. They and ε are means over polarisations. The film is free-standing and has that mean ε, and the sunlight is AM1.5G. The sphere is far smaller than the wavelength, and a value for a range is a mean over photon energy. The dip is the lowest clear local minimum from 390 to 750 nm, and its place is only rough.", "These are the figures of the magnetic order that is given, and can change much with that order. The plasma energy and colour can be far off if the moments are false.", "The lowest plasmon is taken as the first energy at which ε₁ rises through zero with an ε₂ under 2, or under 5 if that zero is sharp. The strongest peak of energy loss can lie far higher. Over 8 eV ε₁ often grazes zero, so the plasmon can be many eV wide, and another zero could have counted. Its energy hasn't been tested against measurement.", "The remaining notes are on the crystal's structure and ground state.", "r²SCAN puts the magnetic metals Cr, Fe and Co too low in energy beside many of their compounds, so one that has been made can seem unstable, most of all where that element is among its competing phases.", "r²SCAN can give a metal moments that are too large, or that the real one lacks, and can choose the wrong order."], "values": {"unscreened_plasma_energy_of_free_electrons_eV": 2.68, "lowest_plasmon_eV": 9.73, "interband_onset_eV": null, "reflectance_percent": {"450 nm": 52, "550 nm": 56, "633 nm": 61, "650 nm": 62}, "permittivity_at_633_nm": {"ε1": -6.2, "ε2": 22}, "dip_in_reflectance": {"wavelength_nm": 460, "reflectance_percent": 52}, "interband_ε2": {"0.5 eV": 107, "0.75 eV": 105, "1 eV": 62, "1.25 eV": 44, "1.5 eV": 38, "2 eV": 22, "3 eV": 20, "5 eV": 9.5}, "plasmonic_quality_−ε1/ε2_at_633_nm": 0.28, "colour_CIELAB": {"L*": 80, "a*": 2, "b*": 4, "C*": 5}, "sunlight_absorbed_by_an_opaque_piece_percent": 35, "daylight_through_a_10_nm_film_percent": 22, "absorption_of_a_small_sphere_in_water_um2_per_um3": {"400 to 700 nm": 13, "700 to 1350 nm": 3.5}, "mean_interband_ε2_from_800_to_2500_nm": 70}, "structure": {"cell": {"a": 6.546}, "sites": [["Ta", "4a", 0, 0, 0], ["Co", "4c", 0.25, 0.25, 0.25], ["Ni", "16e", 0.6242, 0.6242, 0.6242]], "relaxed_in": "r²SCAN", "starting_structure": "a calculated one from the Alexandria database"}, "ground_state": {"method": "r²SCAN", "program": "dft", "energy_above_hull_meV_per_atom": 59, "magnetic_order": "ferromagnetic"}, "notes_on_the_results": {"notes": ["The mean ε₁ first rises through zero at 0.22 eV, but with an ε₂ of 209 that is too damped to count as a plasmon. The lowest zero that is sharp, or has little loss, is the plasmon at 9.73 eV.", "The mean ε₂ of the transitions between bands is already over 1 at 0.3 eV, the lowest energy that is looked at, so no onset is given. A clear window, in which it stays under 1 just above the plasmon, is looked for only where the plasmon lies under 5 eV.", "The absorption of a small sphere of it in water has no strong, clear peak between 0.5 and 5 eV, but rises to 56 μm² per μm³ by 5 eV. The sphere's plasmon needs ε₁ near −3.5 and a small ε₂."]}, "run_times": {"this_property": ["r²SCAN single point with independent-particle optics (6 atoms, 11×11×11 k-mesh, 107 bands, k·p interpolation between the k-points, spin-polarised): 99 s on 4 vCPUs (Intel Xeon)."]}}